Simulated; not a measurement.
{"material": "amorphous Al₀.₇B₀.₃O₁.₅ on 4H-SiC", "family": "amorphous insulators on GaN and silicon carbide", "design": {"channel": "4H-SiC", "host": "Al", "guest": "B", "share": 0.3, "nitrogen": 0}, "what": "one cell of amorphous Al₀.₇B₀.₃O₁.₅", "formula": "Al35B15O75", "method": "Quenched from the melt with the learned potential PET-MAD, which also gave the vibrations, and relaxed with its cell in r²SCAN (our DFT code). The gap with vibrations is from one snapshot, so its difference from the gap at rest is noisy. A gap is at Γ. It passes over one filled level for every 20 anions, and up to as many empty ones that are spread over fewer than ten atoms. The optical permittivity is from r²SCAN in VASP.", "check_against_measurements": {"summary": "Barriers for holes were compared with 18 photoemission values from three groups, mostly of simple oxides on GaN. A change of insulator within one group's values was 0.63 eV off, against 1.03 eV for predicting no change, but among the metal oxides alone it was hardly better than predicting no change. Barriers for electrons failed the same check (1.6 eV off, no better than no change), and oxynitrides, the interface's own dipole and the other properties are unchecked.", "properties": {"barrier for holes": {"bar": "missed, with an error in a change of 0.63 eV, where 0.5 was allowed and predicting no change gives 1.03", "least_change_taken_as_resolved": "0.65 eV"}}, "failed": {"barrier for electrons": "an error in a change of 1.63 eV, against a bar of 0.50 and 1.60 for predicting no change"}}, "known_limit": "Against 12 measured cases on GaN and SiC, ten of this method's conduction edges were within about 0.8 eV, as often high as low. MgO's was about 3 eV too low, and that of an oxide of Al and Ti 1.5 eV too high. So a change in the barrier for electrons between insulators was no better than predicting none.", "caveats": ["By our own rule, a cell is partly crystallised if its cations' strongest Bragg peak is over half a perfect crystal's. Glassy ones have 0.15 to 0.4 of it, and some lie between.", "The hybrid's gaps of these glasses can miss those of real films by about 2 eV either way. Silica's is 9.9 eV against a measured 8.9 (Afanas'ev and Stesmans, 2000), and MgO's barriers on GaN are 2.3 eV for holes and 0.1 for electrons, against a measured 1.2 and 2.8 (Supardan and colleagues, 2019)."], "quench_ps": 14.1, "partly_crystallised": false, "density_g_cm3": 2.497, "optical_permittivity_zz": 2.436, "gap_ev": {"r2scan": 4.769, "hse06": 5.888, "dielectric_dependent_pbe0": 8.259, "dielectric_dependent_pbe0_with_vibrations": 8.133}, "cations": {"Al": {"anions_around": 4.4, "median_bond_angstrom": 1.805}, "B": {"anions_around": 3.0, "median_bond_angstrom": 1.373}}, "largest_force_left_ev_angstrom": 0.039, "structure_from_learned_potential": {"lattice_angstrom": [[11.549, 0.0, 0.0], [0.0, 11.549, 0.0], [0.0, 0.0, 11.549]], "sites_fractional": [["O", 0.1485, 0.4554, 0.0666], ["O", 0.1331, 0.5253, 0.5378], ["B", 0.7702, 0.3953, 0.2247], ["O", 0.905, 0.8601, 0.5436], ["Al", 0.7458, 0.2052, 0.0705], ["O", 0.7926, 0.2288, 0.6804], ["O", 0.1092, 0.8025, 0.9192], ["Al", 0.4548, 0.3081, 0.6605], ["Al", 0.9378, 0.2168, 0.6532], ["O", 0.6097, 0.1749, 0.1368], ["O", 0.3396, 0.747, 0.8404], ["O", 0.6102, 0.5994, 0.6044], ["B", 0.8138, 0.8212, 0.0492], ["Al", 0.0479, 0.4916, 0.9446], ["O", 0.0165, 0.199, 0.7904], ["Al", 0.2579, 0.3353, 0.0966], ["O", 0.5196, 0.8965, 0.459], ["B", 0.9077, 0.5937, 0.4087], ["O", 0.3426, 0.8759, 0.5612], ["Al", 0.8143, 0.4182, 0.977], ["O", 0.9586, 0.7006, 0.3651], ["O", 0.688, 0.6886, 0.8291], ["O", 0.7219, 0.5045, 0.2222], ["Al", 0.0859, 0.972, 0.2796], ["O", 0.1517, 0.3216, 0.4044], ["O", 0.2523, 0.9854, 0.3174], ["Al", 0.3846, 0.2164, 0.8663], ["O", 0.6453, 0.4526, 0.7465], ["O", 0.2348, 0.1878, 0.1554], ["O", 0.7028, 0.5247, 0.9657], ["O", 0.9095, 0.5509, 0.9813], ["Al", 0.0551, 0.4235, 0.4673], ["Al", 0.8729, 0.8313, 0.3898], ["O", 0.5013, 0.8175, 0.6604], ["O", 0.0434, 0.2068, 0.9955], ["O", 0.7191, 0.3023, 0.9308], ["Al", 0.9076, 0.0333, 0.0512], ["Al", 0.0869, 0.0574, 0.8284], ["O", 0.4757, 0.7714, 0.0004], ["O", 0.3513, 0.1785, 0.7154], ["Al", 0.1831, 0.6958, 0.8358], ["O", 0.7669, 0.0877, 0.9718], ["B", 0.8456, 0.8125, 0.6362], ["B", 0.1692, 0.5653, 0.1252], ["O", 0.1962, 0.1469, 0.5724], ["O", 0.3827, 0.4658, 0.3919], ["Al", 0.5799, 0.7252, 0.1053], ["O", 0.8603, 0.1371, 0.1584], ["B", 0.4217, 0.4332, 0.2775], ["O", 0.6465, 0.9315, 0.8165], ["Al", 0.7945, 0.6518, 0.9476], ["O", 0.8924, 0.7977, 0.7393], ["Al", 0.0247, 0.9573, 0.583], ["Al", 0.3529, 0.757, 0.6811], ["O", 0.5465, 0.5941, 0.1595], ["O", 0.3263, 0.3093, 0.5732], ["O", 0.7752, 0.3308, 0.3202], ["O", 0.5134, 0.4329, 0.5843], ["O", 0.7295, 0.7879, 0.6148], ["O", 0.8174, 0.6045, 0.4808], ["O", 0.2124, 0.0756, 0.9075], ["Al", 0.5753, 0.8059, 0.3512], ["Al", 0.4333, 0.9086, 0.1046], ["O", 0.9575, 0.3655, 0.9027], ["O", 0.979, 0.0988, 0.5685], ["O", 0.0636, 0.0139, 0.1237], ["Al", 0.6113, 0.5576, 0.8533], ["B", 0.6989, 0.2466, 0.6136], ["O", 0.1244, 0.5612, 0.8413], ["O", 0.3018, 0.2869, 0.9652], ["O", 0.5549, 0.9922, 0.0444], ["B", 0.4633, 0.8708, 0.5554], ["B", 0.2822, 0.2042, 0.621], ["O", 0.3429, 0.4071, 0.1982], ["Al", 0.6337, 0.0372, 0.9167], ["Al", 0.6081, 0.282, 0.8281], ["Al", 0.9791, 0.8576, 0.8513], ["O", 0.5265, 0.8266, 0.2093], ["O", 0.8053, 0.3514, 0.1185], ["O", 0.5946, 0.2357, 0.6722], ["O", 0.0666, 0.9446, 0.7278], ["B", 0.5984, 0.4906, 0.6454], ["O", 0.145, 0.5728, 0.2386], ["O", 0.4426, 0.0524, 0.1884], ["Al", 0.1572, 0.1102, 0.0462], ["Al", 0.1083, 0.6983, 0.3107], ["O", 0.5541, 0.6636, 0.4121], ["Al", 0.1688, 0.8113, 0.0718], ["B", 0.0059, 0.2561, 0.8983], ["O", 0.7267, 0.7374, 0.0685], ["O", 0.1988, 0.7292, 0.6817], ["O", 0.4645, 0.3431, 0.8094], ["B", 0.6031, 0.5102, 0.2151], ["O", 0.5334, 0.1534, 0.8848], ["O", 0.1048, 0.9249, 0.4623], ["O", 0.8308, 0.9134, 0.1096], ["O", 0.366, 0.6341, 0.581], ["O", 0.3681, 0.2151, 0.3609], ["O", 0.2132, 0.7316, 0.4218], ["O", 0.1096, 0.819, 0.2191], ["O", 0.7252, 0.795, 0.3821], ["Al", 0.2453, 0.8864, 0.4375], ["Al", 0.4686, 0.5603, 0.4939], ["Al", 0.6919, 0.6814, 0.4986], ["O", 0.2893, 0.899, 0.0784], ["Al", 0.8977, 0.0982, 0.2997], ["O", 0.473, 0.6027, 0.88], ["O", 0.046, 0.1223, 0.3386], ["O", 0.7978, 0.1447, 0.4005], ["O", 0.9966, 0.3093, 0.5502], ["O", 0.8792, 0.7833, 0.9553], ["O", 0.1999, 0.6577, 0.0588], ["O", 0.6962, 0.2879, 0.5032], ["Al", 0.6434, 0.8073, 0.7419], ["Al", 0.3222, 0.1147, 0.2639], ["O", 0.5395, 0.4254, 0.2685], ["O", 0.9265, 0.9463, 0.3136], ["Al", 0.2119, 0.644, 0.5525], ["B", 0.4295, 0.7055, 0.9114], ["Al", 0.0807, 0.1902, 0.473], ["Al", 0.3004, 0.3309, 0.4209], ["B", 0.7567, 0.2526, 0.4068], ["B", 0.5411, 0.084, 0.1264], ["O", 0.9722, 0.9966, 0.9145], ["O", 0.9576, 0.4946, 0.3787]]}, "structure_after_r2scan": {"lattice_angstrom": [[11.412, -0.03, -0.282], [-0.03, 11.788, -0.011], [-0.282, -0.011, 11.408]], "sites_fractional": [["O", 0.1543, 0.4542, 0.0652], ["O", 0.131, 0.5255, 0.5297], ["B", 0.7762, 0.3939, 0.23], ["O", 0.9055, 0.8581, 0.5429], ["Al", 0.7476, 0.21, 0.0696], ["O", 0.7878, 0.2284, 0.6717], ["O", 0.113, 0.7976, 0.9175], ["Al", 0.4501, 0.3159, 0.6652], ["Al", 0.9335, 0.2157, 0.6455], ["O", 0.6095, 0.1796, 0.133], ["O", 0.3401, 0.7438, 0.8383], ["O", 0.6174, 0.5918, 0.5984], ["B", 0.8155, 0.8229, 0.0478], ["Al", 0.054, 0.492, 0.9388], ["O", 0.0112, 0.199, 0.7885], ["Al", 0.2604, 0.333, 0.0971], ["O", 0.5215, 0.8978, 0.4649], ["B", 0.9055, 0.5929, 0.4034], ["O", 0.3439, 0.8763, 0.5633], ["Al", 0.8225, 0.4209, 0.9832], ["O", 0.9561, 0.6982, 0.3594], ["O", 0.692, 0.6837, 0.8315], ["O", 0.7293, 0.5018, 0.2276], ["Al", 0.0815, 0.9717, 0.2794], ["O", 0.146, 0.3213, 0.3996], ["O", 0.2522, 0.9866, 0.3182], ["Al", 0.394, 0.2249, 0.8711], ["O", 0.6544, 0.4534, 0.7501], ["O", 0.2346, 0.1896, 0.1572], ["O", 0.7094, 0.5248, 0.9739], ["O", 0.9195, 0.5504, 0.9833], ["Al", 0.0504, 0.4218, 0.4607], ["Al", 0.8731, 0.8275, 0.387], ["O", 0.505, 0.8124, 0.6641], ["O", 0.0314, 0.2049, 0.9972], ["O", 0.7266, 0.3062, 0.9342], ["Al", 0.9025, 0.0381, 0.0464], ["Al", 0.0789, 0.0581, 0.8282], ["O", 0.4831, 0.7723, 0.9987], ["O", 0.3483, 0.1883, 0.7219], ["Al", 0.1817, 0.6963, 0.8276], ["O", 0.7667, 0.097, 0.9651], ["B", 0.8481, 0.8101, 0.635], ["B", 0.1723, 0.5621, 0.1274], ["O", 0.194, 0.1486, 0.5713], ["O", 0.3805, 0.4663, 0.3962], ["Al", 0.587, 0.7271, 0.1101], ["O", 0.8574, 0.1364, 0.1588], ["B", 0.4247, 0.4378, 0.285], ["O", 0.6525, 0.9258, 0.8225], ["Al", 0.8018, 0.6497, 0.9549], ["O", 0.8971, 0.7917, 0.7402], ["Al", 0.0249, 0.96, 0.5794], ["Al", 0.3524, 0.7578, 0.6799], ["O", 0.5545, 0.5991, 0.1654], ["O", 0.3189, 0.3135, 0.5746], ["O", 0.7716, 0.3247, 0.3223], ["O", 0.5078, 0.4364, 0.591], ["O", 0.7292, 0.7854, 0.6144], ["O", 0.8208, 0.6055, 0.4798], ["O", 0.203, 0.0754, 0.9166], ["Al", 0.5722, 0.8091, 0.356], ["Al", 0.4386, 0.9103, 0.1038], ["O", 0.9616, 0.3676, 0.8986], ["O", 0.9759, 0.0987, 0.5646], ["O", 0.057, 0.0176, 0.1263], ["Al", 0.6141, 0.5549, 0.8576], ["B", 0.6877, 0.2433, 0.606], ["O", 0.1253, 0.5632, 0.8355], ["O", 0.3071, 0.2883, 0.9666], ["O", 0.5531, 0.9979, 0.0427], ["B", 0.4661, 0.8693, 0.5598], ["B", 0.2782, 0.2099, 0.6231], ["O", 0.3477, 0.4037, 0.2016], ["Al", 0.6338, 0.0361, 0.9153], ["Al", 0.6162, 0.2809, 0.8271], ["Al", 0.9803, 0.8567, 0.8549], ["O", 0.532, 0.8301, 0.209], ["O", 0.8159, 0.3534, 0.1252], ["O", 0.5879, 0.2397, 0.6703], ["O", 0.0659, 0.9465, 0.7274], ["B", 0.6028, 0.489, 0.6474], ["O", 0.141, 0.5709, 0.239], ["O", 0.4452, 0.0554, 0.1895], ["Al", 0.148, 0.1116, 0.0512], ["Al", 0.1039, 0.6977, 0.3036], ["O", 0.5464, 0.6705, 0.415], ["Al", 0.1746, 0.8021, 0.0719], ["B", 0.0011, 0.2568, 0.8964], ["O", 0.7344, 0.7358, 0.073], ["O", 0.1951, 0.7301, 0.6737], ["O", 0.4737, 0.3479, 0.8166], ["B", 0.6097, 0.5149, 0.2231], ["O", 0.5386, 0.155, 0.881], ["O", 0.1032, 0.9249, 0.4589], ["O", 0.8207, 0.921, 0.0979], ["O", 0.3654, 0.6358, 0.5821], ["O", 0.3669, 0.2147, 0.3676], ["O", 0.2109, 0.7338, 0.4185], ["O", 0.1055, 0.8174, 0.2125], ["O", 0.7242, 0.7905, 0.3806], ["Al", 0.2439, 0.8855, 0.4358], ["Al", 0.4685, 0.5643, 0.4979], ["Al", 0.6937, 0.6792, 0.4969], ["O", 0.2936, 0.89, 0.0815], ["Al", 0.8897, 0.0917, 0.3007], ["O", 0.4761, 0.6023, 0.8821], ["O", 0.0404, 0.1186, 0.339], ["O", 0.785, 0.1367, 0.3945], ["O", 0.9923, 0.308, 0.5437], ["O", 0.8857, 0.7814, 0.9614], ["O", 0.2064, 0.6529, 0.064], ["O", 0.6758, 0.2736, 0.4917], ["Al", 0.6505, 0.8037, 0.7462], ["Al", 0.3249, 0.1138, 0.2673], ["O", 0.5441, 0.4385, 0.2828], ["O", 0.9203, 0.9426, 0.3106], ["Al", 0.2095, 0.6432, 0.547], ["B", 0.4339, 0.704, 0.9112], ["Al", 0.0772, 0.1924, 0.4697], ["Al", 0.2976, 0.3312, 0.418], ["B", 0.7443, 0.2427, 0.4006], ["B", 0.5412, 0.0885, 0.1253], ["O", 0.9656, 0.9945, 0.9106], ["O", 0.9492, 0.4939, 0.3702]]}, "run_times": ["r²SCAN and HSE06 on the channel's crystal in our DFT code (8 atoms): 8 s on 16 vCPUs (Intel Xeon).", "melt, quench and vibrations of the glass with PET-MAD, 6 runs (125 atoms): 1,975 to 2,068 s each on 4 vCPUs (AMD EPYC).", "r²SCAN relaxation of the glass in our DFT code, 6 runs (125 atoms): 173 to 475 s each on 16 vCPUs (AMD EPYC, Intel Xeon).", "levels of the glass in our DFT code, once with HSE06 and twice with dielectric-dependent PBE0, 6 runs (125 atoms): 209 to 806 s each on 16 vCPUs (AMD EPYC).", "melt and quench of the insulator on the channel with PET-MAD, 10 runs (295 atoms): 1,276 to 2,030 s each on 16 vCPUs (AMD EPYC).", "r²SCAN relaxation of the stack in our DFT code, 10 runs (391 atoms): 127 to 866 s each on 16 vCPUs (AMD EPYC, Intel Xeon)."]}